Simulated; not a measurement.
{"formula": "Ba2InSbO6", "space_group": "Fm-3m", "property": "point defect", "of": {"defect": "N on O's site"}, "method": {"name": "DD-RSH-CAM supercell at one k-point, with the atoms held where r²SCAN left them after a search in PBEsol, and corrected for its size", "program": "VASP 6.6.1, with our DFT code for the band gap and the permittivities, and pydefect 0.10.1 for the correction", "known_error": "Four deep acceptors' levels were 0.4 to 1.2 eV deeper than measured."}, "notes": ["Charges from +1 to −1 were calculated, in a supercell of 60 atoms whose images lie 10.2 Å apart. There, at one mean-value k-point, away from Γ, VASP relaxed eleven defect structures with PBEsol, and then, with r²SCAN, the best at each charge that the defect held. A relaxation stops, often at its first step in the second functional, once it is predicted to gain under 4 meV more in the first or 8 meV in the second, and that gain is counted. One that runs out of steps may have up to 50 meV left. The size correction (after Kumagai and Oba) uses a static permittivity of 18.2.", "VASP then ran DD-RSH-CAM on three of the defect's structures and on the perfect cell, with the atoms held. Those are the states that were stable in r²SCAN or might become so, and the hybrid hasn't tested any other charge. The valence-band top is the perfect cell's highest level, moved by r²SCAN's step from its k-point to the true top, and the gap of 3.9 eV is DD-RSH-CAM's by our DFT code. These values leave out spin–orbit coupling, which hardly changes the ground state's gap. DD-RSH-CAM's share of exact exchange falls from 100% at short range to 23% at long range, which is the inverse of the crystal's electronic permittivity, and is half way between at 0.3 Å.", "Each charge's spin was chosen at a k-point that splits degenerate levels, and in PBEsol unless another came close there, so a higher one may be the true one. Only the nearest neighbours are listed, so longer bonds may be left out.", "In our tests on nine oxides of Zn, Cd or main-group metals, DD-RSH-CAM's gap was always wider than the measured one, by 0.7 eV on average. So this gap may be too wide, and levels may lie nearer one edge or both than is given.", "The remaining notes are on the crystal's structure and ground state.", "The gap of an oxide of Zn, Cd, In or tetravalent Sn in r²SCAN is often half the real one."], "structure": {"cell": {"a": 8.291}, "sites": [["Ba", "8c", 0.25, 0.25, 0.25], ["In", "4a", 0, 0, 0], ["Sb", "4b", 0.5, 0.5, 0.5], ["O", "24e", 0.26, 0, 0]], "relaxed_in": "r²SCAN", "starting_structure": "a calculated one from the Materials Cloud three-dimensional crystals database, as copied in the data set Massive Atomic Diversity"}, "values": {"host_band_gap_eV": 3.87, "stable_charges": [1, 0, -1], "transition_levels": [{"charges": "+1/0", "above_valence_band_eV": 2.31, "below_conduction_band_eV": 1.56}, {"charges": "0/-1", "above_valence_band_eV": 3.37, "below_conduction_band_eV": 0.5}]}, "ground_state": {"method": "r²SCAN", "program": "our DFT code", "energy_above_hull_meV_per_atom": 0, "magnetic_order": "none"}, "notes_on_the_results": {"notes": ["As the Fermi level rises through the gap, the defect's charge goes from +1 to 0, then −1. (+1/0) lies 2.31 eV above the valence-band top and 1.56 eV below the conduction-band bottom. (0/−1) lies 3.37 eV above the valence-band top and 0.50 eV below the conduction-band bottom.", "Counting from the valence-band top, the study from r²SCAN's energies, in HSE06's gap of 2.6 eV, has (+1/0) at 1.31 eV; (0/−1) at 2.34 eV. That puts (+1/0) 1.31 eV and (0/−1) 0.28 eV below HSE06's conduction-band bottom.", "At a charge of −1, it has 1 Sb at 1.96 Å, 1 In at 2.09 Å and 2 Ba at 2.82 to 2.88 Å, where O had 1 Sb at 1.99 Å, 1 In at 2.16 Å and 2 Ba at 2.93 Å. At a charge of 0, with one unpaired electron and 80% of the atoms' spin on one N, it has 1 Sb at 2.04 Å, 1 In at 2.16 Å and 3 Ba at 2.92 to 2.96 Å, where O had 1 Sb at 1.99 Å, 1 In at 2.16 Å and 3 Ba at 2.93 Å. At a charge of +1, with two unpaired electrons and 81% of the atoms' spin on one N, it has 1 Sb at 2.11 Å, 1 In at 2.24 Å and 4 Ba at 3.03 Å, where O had 1 Sb at 1.99 Å, 1 In at 2.16 Å and 4 Ba at 2.93 Å."]}, "run_times": {"this_property": ["Our DFT code, r²SCAN DFPT permittivity and Born charges with their ground state (10 atoms, 5×5×5 k-mesh, further k-points of its own for the field's response): 22 s on 4 vCPUs (AMD EPYC 9R45).", "Our DFT code, RPA@r²SCAN dielectric matrix at one q-point with its ground state (10 atoms, 4 k-points, 1,279 empty bands, 150 eV screening cutoff): 12 s on 16 vCPUs (AMD EPYC).", "Our DFT code, DD-RSH-CAM single point (10 atoms, 4×4×4 k-mesh): 17 s on 16 vCPUs (AMD EPYC).", "Our DFT code, HSE06 single point (10 atoms, 4×4×4 k-mesh): 19 s on 16 vCPUs (AMD EPYC).", "Our DFT code, r²SCAN single point with band energies (10 atoms, 5×5×5 k-mesh, bands at 4 k-points): 6 s on 4 vCPUs (AMD EPYC).", "Our DFT code, r²SCAN DFPT Γ-point phonons, permittivity and Born charges with their ground state (10 atoms, 5×5×5 k-mesh, further k-points of its own for the field's response): 25 s on 16 vCPUs (AMD EPYC).", "pydefect, finite-size charge corrections, 11 runs: 2 to 3 s each on 4 vCPUs (AMD EPYC), summing to 24 s.", "Its runs, timed or not, include those on the perfect crystal, and the semilocal search for the defect's structures."]}}